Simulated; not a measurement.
{"formula": "LaSi3N5", "space_group": "P2_12_12_1", "property": "Pockels effect", "method": {"name": "r²SCAN perturbation theory for χ⁽²⁾, the Raman tensors, the Born charges and the vibrations at Γ, in a clamped cell at 0 K and at low optical frequency", "program": "The DFT code, with our own scripts for combining those by Veithen, Gonze and Ghosez's formula", "known_error": "In our tests on ten bulk crystals with gaps over 1.5 eV in r²SCAN, a main entry was typically 16% from the measured one and 0.6 to 1.3 times it, but three or four times off against films of AlN and GaN, and other entries were rougher."}, "notes": ["r is in Voigt's notation, with x, y and z along a, b and c. Symmetry gives the entries that aren't listed, and all change sign in the inverted crystal.", "Each largest value is over all polarisations of the light and directions of the field. The field's sense, which isn't given, is the one that makes r positive, and its parts' signs follow that.", "A field E changes the refractive index n by −n³rE/2.", "The remaining notes are on the crystal's structure and ground state.", "The gap in r²SCAN is typically 20 to 30% too narrow, by our tests."], "values": {"largest_r_pm_per_V": 0.61, "largest_n3r_pm_per_V": 6.8, "largest_n3r_over_the_permittivity_along_the_field_pm_per_V": 0.47, "of_the_largest_r": {"light_polarised": "at θ = 54° from z and φ = 47° from x", "field": "at θ = 56° from z and φ = 42° from x", "electrons_part_pm_per_V": 0.55, "ions_part_pm_per_V": 0.07, "clamped_permittivity_along_the_field": 14.5, "vibrations_that_give_most": [{"frequency_cm-1": 138, "part_pm_per_V": 0.18, "kinetic_energy": "47% on La, 30% on N and 23% on Si"}]}, "of_the_largest_n3r_over_the_permittivity": {"light_polarised": "at θ = 58° from z and φ = 44° from x", "field": "at θ = 46° from z and φ = 49° from x", "refractive_index": 2.232, "r_pm_per_V": 0.6, "electrons_part_pm_per_V": 0.54, "ions_part_pm_per_V": 0.06, "clamped_permittivity_along_the_field": 14.2, "vibrations_that_give_most": [{"frequency_cm-1": 138, "part_pm_per_V": 0.17, "kinetic_energy": "47% on La, 30% on N and 23% on Si"}]}, "r_pm_per_V": {"r41": 0.55, "r52": 0.52, "r63": 0.52}, "electrons_parts_pm_per_V": {"r41": 0.48, "r52": 0.47, "r63": 0.47}, "ions_parts_pm_per_V": {"r41": 0.07, "r52": 0.05, "r63": 0.05}, "refractive_indices_for_light_polarised": {"along a": 2.238, "along b": 2.233, "along c": 2.223}}, "structure": {"cell": {"a": 4.813, "b": 7.849, "c": 11.308}, "sites": [["La", "4a", 0.0033, 0.0592, 0.1686], ["Si", "4a", 0.0092, 0.1624, 0.8404], ["Si", "4a", 0.0194, 0.2935, 0.5834], ["Si", "4a", 0.0184, 0.4676, 0.0414], ["N", "4a", 0.0387, 0.3421, 0.9218], ["N", "4a", 0.158, 0.2071, 0.7068], ["N", "4a", 0.1673, 0.3896, 0.1667], ["N", "4a", 0.1793, 0.9826, 0.9081], ["N", "4a", 0.1963, 0.6517, 0.9924]], "relaxed_in": "r²SCAN", "starting_structure": "a calculated one from the Materials Project"}, "ground_state": {"method": "r²SCAN", "program": "dft", "energy_above_hull_meV_per_atom": 0, "magnetic_order": "none"}, "notes_on_the_results": {"notes": ["The electrons' response keeps r²SCAN's own gap, which is about 3.7 eV on its k-mesh, though a mesh can miss the band edges. The cell is clamped, as above its acoustic resonances, so the part that a piezoelectric strain adds is left out.", "The product n³r is largest for about the same light and field as r."]}, "run_times": {"this_property": ["r²SCAN DFPT Raman tensors and χ⁽²⁾ with their ground state (36 atoms, 16 k-points, 24-point k-mesh for the density and further k-points of its own for the field's response): 4.3 min on 16 vCPUs (AMD EPYC).", "r²SCAN DFPT Γ-point phonons, permittivity and Born charges with their ground state (36 atoms, 24 k-points, further k-points of its own for the field's response): 2.1 min on 16 vCPUs (AMD EPYC).", "Together these used 1.7 vCPU-hours."]}}